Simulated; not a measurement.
{"formula": "La4N3", "space_group": "R-3m", "property": "magnetic moments under pressure", "method": {"name": "r²SCAN+rVV10, from cells of slightly less and more volume with the shape and atoms relaxed, at 0 K", "program": "dft", "known_error": "In our tests of r²SCAN on three strongly magnetic metals, the net moment's fall with pressure was within 12% of the measured one in two of them, but three times too small in YFe₂, and in 29 crystals whose d ln m/d ln V was 1 or more, another meta-GGA found no magnetic order in half, and typically differed by a factor of two in the rest."}, "notes": ["Its molecules, chains or layers are only weakly bound to one another, so the modulus, and any slope per GPa, is rough."], "caution": "The crystal's structure or ground state is in some doubt; see the notes after the results.", "structure": {"cell": {"a": 3.724, "c": 38.005}, "sites": [["La", "6c", 0, 0, 0.1163], ["La", "6c", 0, 0, 0.3719], ["N", "3a", 0, 0, 0], ["N", "6c", 0, 0, 0.2484]], "relaxed_in": "r²SCAN+rVV10", "starting_structure": "a calculated one, made by putting other elements into a structure from the Materials Project or the Crystallography Open Database and relaxing it with the learned potential PET-OMat"}, "values": {"log_moment_slope_with_log_volume": -1.45, "hydrostatic_bulk_modulus_GPa": 73.3}, "ground_state": {"method": "r²SCAN+rVV10", "program": "dft", "energy_above_hull_meV_per_atom": 0, "magnetic_order": "ferromagnetic", "kind_of_order_is_decided_in_this_method": false}, "notes_on_the_results": {"notes": ["With 2% less and more volume (steps of 0.02 in ln V), and the shape and atoms relaxed, in the same magnetic order, the pressure changes by +1.53 and −1.40 GPa, which is a bulk modulus of 73.3 GPa. Each 1% of volume changes a by 0.28% and c by 0.43%.", "The integral of the spin density's size, which is 0.09 μB per atom, changes by +3.08% when squeezed and by −2.72% when stretched, so d ln m/d ln V is −1.45. The net moment changes by +0.003 and −0.003 μB per formula unit.", "The remaining notes are on the crystal's structure and ground state.", "The magnetic order is undecided, since no order with opposed spins was tried. DFT often gives a metal weak moments that the real one lacks, so this one's may not be real."]}, "run_times": {"this_property": ["r²SCAN+rVV10 relaxation in a fixed cell, 5 runs (7 atoms, 675 k-points, spin-polarised): from 18 s (2 steps) to 33 s (4 steps) on 16 vCPUs (AMD EPYC), summing to 2.1 min."]}}